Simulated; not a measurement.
{"formula": "Ti2Mn2RuIrSi2", "space_group": "P-4m2", "property": "magnetic moments under pressure", "method": {"name": "r²SCAN, from cells of slightly less and more volume with the shape and atoms relaxed, at 0 K", "program": "dft", "known_error": "In our tests of r²SCAN on three strongly magnetic metals, the net moment's fall with pressure was within 12% of the measured one in two of them, but three times too small in YFe₂, and in 29 crystals whose d ln m/d ln V was 1 or more, another meta-GGA found no magnetic order in half, and typically differed by a factor of two in the rest."}, "notes": ["The values leave out spin–orbit coupling.", "The remaining notes are on the crystal's structure and ground state.", "r²SCAN can give a metal moments that are too large, or that the real one lacks, and can choose the wrong order."], "caution": "Some of these results are doubtful; see the notes after them.", "values": {"log_moment_slope_with_log_volume": 2.12, "hydrostatic_bulk_modulus_GPa": 250}, "structure": {"cell": {"a": 4.154, "c": 5.865}, "sites": [["Ti", "2g", 0, 0.5, 0.2452], ["Mn", "1a", 0, 0, 0], ["Mn", "1c", 0.5, 0.5, 0.5], ["Ru", "1b", 0.5, 0.5, 0], ["Ir", "1d", 0, 0, 0.5], ["Si", "2g", 0, 0.5, 0.7546]], "relaxed_in": "r²SCAN", "starting_structure": "a calculated one from the Open Quantum Materials Database"}, "ground_state": {"method": "r²SCAN", "program": "dft", "energy_above_hull_meV_per_atom": 103, "magnetic_order": "ferromagnetic"}, "notes_on_the_results": {"notes": ["With 2% less and more volume (steps of 0.02 in ln V), and the shape and atoms relaxed, in the same magnetic order, the pressure changes by +5.22 and −4.77 GPa, which is a bulk modulus of 250 GPa. Each 1% of volume changes a by 0.34% and c by 0.32%.", "The integral of the spin density's size, which is 0.22 μB per atom, changes by −4.06% when squeezed and by +4.43% when stretched, so d ln m/d ln V is 2.12. The net moment changes by −0.008 and +0.008 μB per formula unit.", "Its elastic constants didn't settle whether the structure is mechanically stable, and these results are for it with its symmetry kept."]}, "run_times": {"this_property": ["r²SCAN relaxation in a fixed cell, 5 runs (8 atoms, 864 k-points, spin-polarised): from 21 s (3 steps) to 59 s (4 steps) on 16 vCPUs, summing to 2.5 min."]}}